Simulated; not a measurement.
{"formula": "C3H7N2O4PS", "space_group": "P2_1/c", "property": "refractive index and optical absorption", "method": {"name": "r²SCAN+rVV10 by independent particles, moved to HSE06's gap, without excitons, local fields, phonons or spin–orbit coupling", "program": "dft", "known_error": "In our tests on three crystals of molecules or rare-gas atoms the refractive index was 6 to 9% too high, partly because their relaxed cells are denser than the measured ones."}, "notes": ["Local fields, which are strong in a molecule or a molecular ion, would lower the index most along its bonds, and can halve the birefringence, though they hardly changed a carbonate's.", "The onsets rest on HSE06's gap, which is too narrow in such crystals, and leave out excitons, which lower a real edge and so take back much of that error, or reverse it. In our two tests, that gap lay 0.3 and 0.4 eV above the measured edge of absorption.", "Coordinates of k are in the reciprocal axes of the conventional cell.", "The remaining notes are on the crystal's structure and ground state.", "In a crystal of molecules, the gap in r²SCAN+rVV10 was typically 35 to 45% narrower than by G₀W₀ in our tests."], "structure": {"cell": {"a": 9.572, "b": 9.753, "c": 8.143, "beta": 92.87}, "sites": [["C", "4e", 0.1389, 0.2651, 0.0007], ["C", "4e", 0.1816, 0.1068, 0.4686], ["C", "4e", 0.3308, 0.2138, 0.8561], ["H", "4e", 0.0504, 0.2351, 0.0696], ["H", "4e", 0.138, 0.0107, 0.5062], ["H", "4e", 0.1486, 0.67, 0.6589], ["H", "4e", 0.206, 0.0606, 0.9533], ["H", "4e", 0.3424, 0.6673, 0.0538], ["H", "4e", 0.3986, 0.0335, 0.7689], ["H", "4e", 0.4969, 0.1765, 0.7161], ["P", "4e", 0.2478, 0.7981, 0.8531], ["O", "4e", 0.1259, 0.7107, 0.7683], ["O", "4e", 0.1859, 0.6134, 0.483], ["O", "4e", 0.3562, 0.6927, 0.9333], ["O", "4e", 0.326, 0.6248, 0.2249], ["N", "4e", 0.2225, 0.1652, 0.9367], ["N", "4e", 0.4243, 0.1351, 0.7881], ["S", "4e", 0.3314, 0.1091, 0.3564]], "relaxed_in": "r²SCAN+rVV10", "starting_structure": "a measured one from the Crystallography Open Database"}, "values": {"refractive_index_at_long_wavelengths": 1.66, "electronic_permittivity": 2.77, "refractive_index_at_589_nm": 1.69, "refractive_index_at_589_nm_by_polarisation": {"at 39° from c": 1.51, "at 36° from a": 1.77, "along b": 1.78}, "birefringence_at_long_wavelengths": 0.247, "birefringence_at_589_nm": 0.276, "abbe_number": 31, "onset_of_direct_absorption_at_1_per_μm_eV": 4.76, "onset_above_band_gap_eV": 0.0, "onset_of_direct_absorption_at_10_per_μm_eV": 4.81, "direct_absorption_at_589_nm_per_μm": 0, "efficiency_of_an_ideal_solar_cell_0.5_μm_thick_by_direct_absorption_percent": 0.0}, "ground_state": {"method": "r²SCAN+rVV10", "program": "dft", "energy_above_hull_meV_per_atom": 124, "magnetic_order": "none"}, "notes_on_the_results": {"notes": ["Every transition is moved up by 0.85 eV, which makes the least direct gap 4.76 eV, as in HSE06. That is also its band gap.", "The transition across r²SCAN+rVV10's least direct gap, at a point near k = (0.33, 0, −0.25), is weak: its Kane energy 2|p|²/m is 0.29 eV, as a mean over polarisations. The first transition at that point whose mean Kane energy is 1 eV or more lies 0.43 eV higher. But absorption is strong just above that gap, so the transition across the least direct gap doesn't describe the edge.", "The polarisations' onsets lie close together: their spread, from where one reaches 1 per μm to where all do, is 0.03 eV.", "Up to 12 eV, the mean ε₂, smoothed by 0.1 eV, has 6 peaks, of which the lowest in energy and the most prominent are 2.8 at 5.1 eV, 1.5 at 6.1 eV, 1.6 at 7.3 eV and 2.2 at 9.8 eV."]}, "run_times": {"this_property": ["HSE06 single point with band energies (72 atoms, 8 k-points, bands at 7 k-points): 73 s on 32 vCPUs (Intel Xeon).", "r²SCAN+rVV10 single point with independent-particle optics (72 atoms, 24 k-points, 308 bands, k·p interpolation between the k-points): 77 s on 16 vCPUs (Intel Xeon).", "r²SCAN+rVV10 single point with independent-particle optics (72 atoms, 24 k-points, 1 k-point for the optics, 111 empty bands): 42 s on 16 vCPUs (Intel Xeon).", "Together these used 71 vCPU-minutes."]}}